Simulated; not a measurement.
{"step": "WO2Cl* → WO2* + Cl*", "face": "W(110)", "about": "Part of a network of reactions for the thermal atomic layer deposition of W on itself. The slab was cut from the crystal at rev-vdW-DF2's lattice (a = 3.172 Å), and is 6.7 Å thick, with its lowest 50% of atoms held. In rev-vdW-DF2's tests of this slab with Cl, CO and an adatom, a finer k-mesh than the energies' moved an energy of adsorption by up to 0.04 eV (2.1%), a wider cell (where the site was the same) by 0.010 eV (0.5%), and more held layers by 0.02 eV (0.8%), where the percentages are of those energies' mean size.", "method": "Plane-wave PAW DFT in our DFT code. rev-vdW-DF2 made the structures and vibrations, from starts that learned potentials proposed, and r²SCAN+rVV10, optB88-vdW and RPBE are single points on those structures. optB88-vdW is close kin to rev-vdW-DF2, so their agreement shows little, and RPBE has no dispersion, so it binds large fragments too weakly. A star marks what is adsorbed. Each fragment is alone in its cell on a clean face, where a film that grows is crowded and rough. Energies are electronic, with no zero-point energy unless they say so. The slab is W64, with its lowest 32 atoms held, in a cell of 1.14 nm² by 22.5 Å, with a dipole correction. Its k-mesh is 3×3 for structures and 3×3 for energies, which are extrapolated from a Gaussian smearing of 0.2 eV. Each energy had a search for lower electronic states. rev-vdW-DF2's also tested for a magnet, and the other methods have spin only where it found one. Wavenumbers are with the slab held still, so by the reduced mass the stretch of a bond to one of its atoms is too low, by up to about half where that atom is much the lighter. Reactants and products are each at their lowest found, and apart, from runs that aren't among those timed here. Atoms count as bonded within 1.22 times the sum of their covalent radii plus 0.1 Å, and hollows of different stacking aren't told apart.", "search": "The learned potential PET-MAD began 18 scans and 40 guesses with the bonds half made, and refined the lowest, which it also tried at 24 other places. Another learned potential climbed from 32 copies of the lowest tops. DFT tried 4 of the lowest paths, and a lower one may exist. Moves between sites and conformers are taken to be faster than the step. One calculator jumped between all these structures, which is the likely cause of any warning on its trajectory's energy.", "known_errors": ["Against 15 barriers of small molecules on Ru, Rh, Ir and NiAl, derived from measurements (three are those of functionals that match molecular beams, one of them RPBE), the mean absolute error was 0.41 eV (46% of the mean size) in rev-vdW-DF2, 0.50 (55%) in r²SCAN+rVV10, 0.35 (39%) in optB88-vdW and 0.16 (18%) in RPBE. On average rev-vdW-DF2 put the 7 from the gas 0.56 eV (77%) too low, the 5 splittings on the surface 0.29 eV (31%) too low and the 3 recombinations 0.28 eV (22%) too high. In rev-vdW-DF2, 29 differences between them of over 0.2 eV (0.87 on average) were 58% off, and 86% had the right sign. So rev-vdW-DF2 missed our pass mark (0.2 eV and 25%, with differences under 50% off and 85% right in sign). RPBE met it. Trends between faces are barely tested. No measured case had a halogen, a precursor or a large ligand, or was on Mo or a silicide.", "In all 26 whole reactions that were checked against tabulated enthalpies (of metal halides, carbonyls and RuO₄), all four methods put the way from the gaseous precursor to the film too far uphill, by a mean 1.6 to 1.9 eV a molecule (47% to 57% of the mean size). Their spread doesn't show this error, and how it's shared among the steps is unknown.", "A random 162 steps were searched again on PET-MAD alone, about three times as hard and from another seed. In rev-vdW-DF2 its top was over 0.1 eV lower (about 14% of a typical barrier) in 24, and that much higher in 11. Only 10 of the lower ones were converged saddles that lead to the products, and those were at most 0.5 eV lower.", "As a test of the program alone, VASP made r²SCAN+rVV10 single points on the same structures for 1099 steps of smaller fragments without spin. Its barriers differed from our DFT code's by a mean 0.004 eV (0.6% of their mean size), and by at most 0.03."], "outcome": "The top is a saddle that was converged on DFT's forces, with a negative curvature along its mode. DFT relaxations from its two sides gave the structures before and after it. Those could stop at 0.05 eV/Å, so either may be a shelf and no true minimum.", "top_above_the_reactants_eV": {"rev-vdW-DF2": 0.4, "r²SCAN+rVV10": 0.44, "optB88-vdW": 0.42, "RPBE": 0.66, "range": "0.26 eV, 54% of their mean size (0.04 eV without RPBE)"}, "reaction_energy_eV": {"rev-vdW-DF2": -0.53, "r²SCAN+rVV10": -0.53, "optB88-vdW": -0.5, "RPBE": -0.43, "range": "0.10 eV, 20% of their mean size (0.03 eV without RPBE)", "signs": "agree"}, "rates": {"about": "By transition-state theory, at kT/h over the highest in free energy of the top and the two sides, with no tunnelling, diffusion or count of equivalent paths. Where two fragments meet, a constant is per site, and is to be multiplied by both coverages. The adsorbate's atoms vibrate harmonically on a rigid slab, with imaginary modes and those under 50 cm⁻¹ raised to that, which understates the entropy of what is loosely bound.", "°C": [200, 300, 400], "forward": {"rev-vdW-DF2_zero_point_change_to_the_top_eV": -0.01, "rev-vdW-DF2_prefactor_over_the_top_at_300_°C_per_s": "1.7e+12", "log10_rate_constant_per_s": {"rev-vdW-DF2": [8.1, 8.8, 9.3], "r²SCAN+rVV10": [7.6, 8.4, 9.0], "optB88-vdW": [7.8, 8.6, 9.2], "RPBE": [5.3, 6.5, 7.4], "range": [2.8, 2.3, 1.9], "range_without_RPBE": [0.5, 0.4, 0.3]}}, "backward": {"rev-vdW-DF2_zero_point_change_to_the_top_eV": -0.02, "rev-vdW-DF2_prefactor_over_the_top_at_300_°C_per_s": "5.9e+12", "log10_rate_constant_per_s": {"rev-vdW-DF2": [3.0, 4.7, 6.0], "r²SCAN+rVV10": [2.5, 4.3, 5.6], "optB88-vdW": [3.1, 4.8, 6.0], "RPBE": [1.4, 3.4, 4.8], "range": [1.7, 1.4, 1.2], "range_without_RPBE": [0.6, 0.5, 0.4]}}}, "in_rev-vdW-DF2": {"apart": {"WO2Cl*": "W to 4 W; O to 1 W; O to 3 W", "WO2*": "W to 4 W; O to 1 W (×2)", "Cl*": "Cl to 3 W"}, "along_the_path": {"before": {"eV_against_the_top_on_the_structures_mesh": -0.26, "parting_W1–Cl2_Å": 2.45, "bonded": "W to 4 W; Cl to 1 W; O to 1 W; O to 3 W"}, "top": {"eV_against_the_top_on_the_structures_mesh": 0.0, "parting_W1–Cl2_Å": 3.02, "bonded": "W to 4 W; Cl to 2 W; O to 1 W; O to 3 W"}, "after": {"eV_against_the_top_on_the_structures_mesh": -0.35, "parting_W1–Cl2_Å": 4.09, "bonded": "W to 4 W; Cl to 3 W; O to 1 W; O to 3 W"}}, "at_the_top": {"bonds_to_the_slab_Å": {"W1–W(s)": [2.54, 2.58, 2.87, 2.94], "Cl2–W(s)": [2.51, 2.94], "O3–W(s)": [2.06], "O4–W(s)": [2.11, 2.17, 2.2]}, "own_bonds_Å": {"W1–O3": 1.83, "W1–O4": 2.15}, "bader_charge_e": -1.85, "bader_charges_e": {"W1": 0.9, "Cl2": -0.59, "O3": -1.01, "O4": -1.15}, "work_function_eV": {"clean": 5.02, "with_it": 4.88}, "d_band_centre_of_the_bonded_atoms_when_clean_eV": 0.0, "largest_move_of_a_slab_atom_Å": 0.25, "wavenumbers_cm-1": "118i 72 95 113 171 216 230 337 351 378 471 707", "structure_Å": "W1 0.00 0.00 1.95; Cl2 2.83 -0.96 2.39; O3 -1.41 1.13 2.25; O4 0.31 -2.05 1.37; W(s) 0.96 1.39 0.00; W(s) 1.89 -1.24 0.08; W(s) -1.83 1.41 0.25; W(s) -1.01 -1.21 -0.04; W(s) 4.58 -1.22 0.05; W(s) 0.04 -3.77 0.08"}}, "run_times": ["a search for a fragment's poses with the learned potential PET-MAD (68 atoms): 320 s on 16 vCPUs (Intel Xeon).", "a search for a step's saddles with the learned potential PET-MAD (68 atoms): 426 s on 16 vCPUs (AMD EPYC).", "rev-vdW-DF2 search for a saddle and its ends in our DFT code, with the learned potential PET-MAD choosing the steps, 2 runs (68 atoms): 957 to 1,379 s each on 16 vCPUs (AMD EPYC, Intel Xeon).", "rev-vdW-DF2 relaxation of a slab in our DFT code (64 atoms): 78 s on 16 vCPUs (Intel Xeon).", "rev-vdW-DF2 single point on a slab in our DFT code, with a search for lower electronic states, 3 runs (64 to 68 atoms): 35 to 337 s each on 16 vCPUs (AMD EPYC).", "r²SCAN+rVV10 single point on a slab in our DFT code, with a search for lower electronic states, 2 runs (64 to 68 atoms): 196 to 315 s each on 16 vCPUs (Intel Xeon).", "optB88-vdW single point on a slab in our DFT code, with a search for lower electronic states, 2 runs (64 to 68 atoms): 75 to 136 s each on 16 vCPUs (AMD EPYC, Intel Xeon).", "RPBE single point on a slab in our DFT code, with a search for lower electronic states, 2 runs (64 to 68 atoms): 36 to 68 s each on 16 vCPUs (AMD EPYC, Intel Xeon).", "searches for saddles and their ends with a learned potential, and not DFT (68 atoms): 6 s on one shared H100.", "rev-vdW-DF2 force constants of an adsorbate by finite differences in our DFT code (68 atoms): 1,134 s on 16 vCPUs (Intel Xeon)."]}